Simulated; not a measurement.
{"formula": "Cs2Pd3S4", "space_group": "Fmmm", "property": "Bader charges", "method": {"name": "r²SCAN+rVV10, with Bader's analysis of the density", "program": "our DFT code", "known_error": "In our tests on over 100 crystals, our DFT code's and VASP's mean charges of an element differed by 0.01 e in the median, and by about 0.3 e at most, in perchlorates, where our DFT code's match a calculation with all the electrons."}, "notes": ["A Bader charge is not an oxidation state: in a salt it's usually smaller, and in an alloy it also counts how the atoms share the space.", "Our own script averages the atoms' charges, and gives any maximum of the density on a bond between two like atoms of a non-metal or metalloid to those atoms.", "The remaining notes are on the crystal's structure and ground state.", "The gap in r²SCAN+rVV10 is typically 20 to 30% too narrow, by our tests."], "values": {"mean_charges_e": {"Cs": 0.81, "Pd": 0.28, "S": -0.61}, "mean_basin_volumes_Å3": {"Cs": 35.5, "Pd": 18.9, "S": 26.4}}, "structure": {"cell": {"a": 6.281, "b": 10.658, "c": 13.931}, "sites": [["Cs", "8i", 0, 0, 0.3388], ["Pd", "4a", 0, 0, 0], ["Pd", "8e", 0.25, 0.25, 0], ["S", "16m", 0, 0.1681, 0.1096]], "relaxed_in": "r²SCAN+rVV10", "starting_structure": "a measured one from the Crystallography Open Database"}, "ground_state": {"method": "r²SCAN+rVV10", "program": "our DFT code", "energy_above_hull_meV_per_atom": 0, "magnetic_order": "none"}, "notes_on_the_results": {"notes": ["The remaining notes are on the crystal's structure and ground state.", "The crystal's relaxation began in space group C2/m with 9 atoms in the primitive cell, and ended within 0.03 Å of the higher symmetry of space group Fmmm."]}, "run_times": {"this_property": ["Our DFT code, r²SCAN+rVV10 single point with Bader charges (9 atoms, 180 k-points): 20 s on 4 vCPUs (AMD EPYC)."]}}